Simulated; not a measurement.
{"formula": "TmAuSn", "space_group": "F-43m", "property": "band gap under pressure", "method": {"name": "r²SCAN, from cells of slightly less and more volume with the shape and atoms relaxed, at 0 K", "program": "our DFT code", "known_error": "In our tests of r²SCAN on nine mostly stiff crystals without moments, the gap's dE/d ln V was on average 1.0 eV from the measured one and its dE/dP 7 meV per GPa, though a soft crystal's error per GPa can be many times that; none of those tests used our PAW files with 4f in the core."}, "notes": ["With 4f held in the core, the band edges are those of the other electrons, and the real crystal may have a 4f level between them.", "The remaining notes are on the crystal's structure and ground state.", "Tm is calculated as trivalent, with its 4f electrons held in the core, so their moment and levels are left out. Its PAW file is pslibrary's, regenerated with an added f projector that was set by agreement with VASP.", "Tm's empty 4f level may really lie below the conduction band, and narrow the gap.", "In an intermetallic compound, boride, carbide or silicide of a transition metal, the gap in r²SCAN can be too wide as well as too narrow.", "With spin–orbit coupling a gap in r²SCAN is usually too narrow, so it needn't be nearer the real one than the gap without.", "The ground state's values with spin–orbit coupling are our DFT code's without it, plus the changes that VASP finds in r²SCAN, since our DFT code can't add it with our PAW files that hold 4f electrons in the core."], "caution": "Some of these results are doubtful; see the notes after them.", "values": {"gap_slope_with_pressure_meV_per_GPa": 7.7, "gap_slope_with_log_volume_eV": -0.73, "least_direct_gap_slope_with_log_volume_eV": -8.35, "hydrostatic_bulk_modulus_GPa": 94.9}, "structure": {"cell": {"a": 6.619}, "sites": [["Tm", "4a", 0, 0, 0], ["Au", "4c", 0.25, 0.25, 0.25], ["Sn", "4b", 0.5, 0.5, 0.5]], "relaxed_in": "r²SCAN", "starting_structure": "a measured one from the Crystallography Open Database"}, "ground_state": {"method": "r²SCAN", "program": "our DFT code", "energy_above_hull_meV_per_atom": 0, "band_gap_eV": 0.1, "band_gap_with_spin_orbit_eV": 0.0, "magnetic_order_without_4f_moments": "none"}, "notes_on_the_results": {"notes": ["With 1% less and more volume (steps of 0.01 in ln V), and the shape and atoms relaxed, the pressure changes by +0.97 and −0.93 GPa, which is a bulk modulus of 94.9 GPa.", "The r²SCAN gap changes by +7 meV when squeezed and by −7 meV when stretched, so dE/d ln V is −0.73 eV and dE/dP is 7.7 meV per GPa.", "The least direct gap changes by +84 meV when squeezed and by −83 meV when stretched, so its dE/d ln V is −8.35 eV and its dE/dP is 88.0 meV per GPa.", "A slope of under 1 eV in the volume is within the method's error, so even its sign is unsure.", "Spin–orbit coupling closes the gap in r²SCAN, so these values, which leave it out, may be far off."]}, "run_times": {"this_property": ["Our DFT code, r²SCAN relaxation in a fixed cell, 3 runs (3 atoms, 8×8×8 k-mesh, 1 step): 8 s each on 4 vCPUs (AMD EPYC), summing to 24 s.", "Our DFT code, r²SCAN single point with band energies, 2 runs (3 atoms): 8 s (7×7×7 k-mesh, bands at 72 k-points) and 10 s (8×8×8 k-mesh, bands at 108 k-points) on 4 vCPUs (AMD EPYC).", "Together these used 2.8 vCPU-minutes."]}}